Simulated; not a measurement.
{"formula": "Sb3O(PO4)3", "space_group": "P2_1/m", "property": "band gap", "method": {"name": "HSE06, without phonons or spin–orbit coupling, but for the values that name the coupling", "program": "dft", "known_error": "In our tests on 31 oxides and halides of Zn, Cd, Ga, In, Ge, Sn or Sb, HSE06's gap was nearly always narrower than the measured one, by 0.55 eV on average."}, "notes": ["The change that spin–orbit coupling makes to the gap is from HSE06 made self-consistent with it.", "Coordinates of k are in the reciprocal axes of the conventional cell."], "values": {"band_gap_eV": 2.45, "gap_type": "direct", "valence_top_at": "zone-boundary point k = (0.5, 0, 0)", "conduction_bottom_at": "zone-boundary point k = (0.5, 0, 0)", "least_direct_gap_eV": 2.45, "band_gap_with_spin_orbit_eV": 2.43, "least_direct_gap_with_spin_orbit_eV": 2.43}, "structure": {"cell": {"a": 7.891, "b": 6.607, "c": 11.384, "beta": 91.37}, "sites": [["Sb", "2a", 0, 0, 0], ["Sb", "2e", 0.2493, 0.25, 0.5248], ["Sb", "2e", 0.6582, 0.25, 0.8085], ["P", "2e", 0.2354, 0.25, 0.2244], ["P", "2e", 0.3398, 0.25, 0.8868], ["P", "2e", 0.8391, 0.25, 0.5418], ["O", "2e", 0.0195, 0.25, 0.5979], ["O", "2e", 0.0784, 0.25, 0.1388], ["O", "2e", 0.1695, 0.25, 0.3502], ["O", "2e", 0.4118, 0.25, 0.7569], ["O", "2e", 0.5195, 0.25, 0.9521], ["O", "2e", 0.7116, 0.25, 0.6443], ["O", "2e", 0.874, 0.25, 0.8898], ["O", "4f", 0.1955, 0.5634, 0.5317], ["O", "4f", 0.2409, 0.0588, 0.9107], ["O", "4f", 0.3434, 0.0608, 0.1999]], "relaxed_in": "r²SCAN", "starting_structure": "a calculated one from the Materials Project"}, "ground_state": {"method": "r²SCAN", "program": "dft", "energy_above_hull_meV_per_atom": 127, "band_gap_eV": 1.73, "band_gap_with_spin_orbit_eV": 1.72, "magnetic_order": "none"}, "run_times": {"this_property": ["HSE06 single point with band energies (38 atoms, 18 k-points, bands at 6 k-points): 58 s on 32 vCPUs (Intel Xeon).", "HSE06 single point (38 atoms, 8 k-points): 32 s on 16 vCPUs (Intel Xeon).", "HSE06+SOC single point (38 atoms, 8 k-points): 1.9 min on 32 vCPUs (Intel Xeon).", "Together these used 99 vCPU-minutes."]}}